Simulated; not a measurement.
{"step": "CH2OH* → CH2* + OH*", "face": "NiSi₂(111)", "about": "Part of a network of reactions for the thermal atomic layer deposition of NiSi2 on itself. The slab was cut from the crystal at rev-vdW-DF2's lattice (a = 5.437 Å), and is 10.9 Å thick, with its lowest 50% of atoms held and Si outermost. In rev-vdW-DF2 it had the lowest surface energy of 18 endings of 9 low-index faces that aren't polar, each in its smallest cell, at chemical potentials midway between those of the film's equilibria with its two neighbouring solids. In rev-vdW-DF2's tests of this slab with Cl, CO and an adatom, a finer k-mesh than the energies' moved an energy of adsorption by up to 0.02 eV (2.5%), a wider cell (where the site was the same) by 0.009 eV (1.1%), and more held layers by 0.01 eV (1.2%), where the percentages are of those energies' mean size.", "method": "Plane-wave PAW DFT in our DFT code. rev-vdW-DF2 made the structures and vibrations, from starts that learned potentials proposed, and r²SCAN+rVV10, optB88-vdW and RPBE are single points on those structures. optB88-vdW is close kin to rev-vdW-DF2, so their agreement shows little, and RPBE has no dispersion, so it binds large fragments too weakly. A star marks what is adsorbed. Each fragment is alone in its cell on a clean face, where a film that grows is crowded and rough. Energies are electronic, with no zero-point energy unless they say so. The slab is Ni36Si72, with its lowest 54 atoms held, in a cell of 1.15 nm² by 27.5 Å, with a dipole correction. Its k-mesh is 2×2 shifted for structures and 3×3 shifted for energies, which are extrapolated from a Gaussian smearing of 0.2 eV. Each energy had a search for lower electronic states. rev-vdW-DF2's also tested for a magnet, and the other methods have spin only where it found one. Wavenumbers are with the slab held still, so by the reduced mass the stretch of a bond to one of its atoms is too low, by up to about half where that atom is much the lighter. Reactants and products are each at their lowest found, and apart, from runs that aren't among those timed here. Atoms count as bonded within 1.22 times the sum of their covalent radii plus 0.1 Å, and hollows of different stacking aren't told apart.", "search": "The learned potential PET-MAD began 18 scans and 40 guesses with the bonds half made, and refined the lowest, which it also tried at 24 other places. Another learned potential climbed from 32 copies of the lowest tops. DFT tried 1 of the lowest paths, and a lower one may exist. Moves between sites and conformers are taken to be faster than the step. One calculator jumped between all these structures, which is the likely cause of any warning on its trajectory's energy.", "known_errors": ["Against 15 barriers of small molecules on Ru, Rh, Ir and NiAl, derived from measurements (three are those of functionals that match molecular beams, one of them RPBE), the mean absolute error was 0.41 eV (46% of the mean size) in rev-vdW-DF2, 0.50 (55%) in r²SCAN+rVV10, 0.35 (39%) in optB88-vdW and 0.16 (18%) in RPBE. On average rev-vdW-DF2 put the 7 from the gas 0.56 eV (77%) too low, the 5 splittings on the surface 0.29 eV (31%) too low and the 3 recombinations 0.28 eV (22%) too high. In rev-vdW-DF2, 29 differences between them of over 0.2 eV (0.87 on average) were 58% off, and 86% had the right sign. So rev-vdW-DF2 missed our pass mark (0.2 eV and 25%, with differences under 50% off and 85% right in sign). RPBE met it. Trends between faces are barely tested. No measured case had a halogen, a precursor or a large ligand, or was on Mo or a silicide.", "A random 162 steps were searched again on PET-MAD alone, about three times as hard and from another seed. In rev-vdW-DF2 its top was over 0.1 eV lower (about 14% of a typical barrier) in 24, and that much higher in 11. Only 10 of the lower ones were converged saddles that lead to the products, and those were at most 0.5 eV lower.", "As a test of the program alone, VASP made r²SCAN+rVV10 single points on the same structures for 1099 steps of smaller fragments without spin. Its barriers differed from our DFT code's by a mean 0.004 eV (0.6% of their mean size), and by at most 0.03."], "outcome": "The top is a saddle that was converged on DFT's forces, with a negative curvature along its mode. DFT relaxations from its two sides gave the structures before and after it. Those could stop at 0.05 eV/Å, so either may be a shelf and no true minimum.", "top_above_the_reactants_eV": {"rev-vdW-DF2": 0.82, "r²SCAN+rVV10": 0.9, "optB88-vdW": 0.77, "RPBE": 0.95, "range": "0.18 eV, 21% of their mean size (0.13 eV without RPBE)"}, "reaction_energy_eV": {"rev-vdW-DF2": -0.88, "r²SCAN+rVV10": -0.98, "optB88-vdW": -0.91, "RPBE": -0.77, "range": "0.21 eV, 24% of their mean size (0.10 eV without RPBE)", "signs": "agree"}, "rates": {"about": "By transition-state theory, at kT/h over the highest in free energy of the top and the two sides, with no tunnelling, diffusion or count of equivalent paths. Where two fragments meet, a constant is per site, and is to be multiplied by both coverages. The adsorbate's atoms vibrate harmonically on a rigid slab, with imaginary modes and those under 50 cm⁻¹ raised to that, which understates the entropy of what is loosely bound.", "°C": [200, 300, 400], "forward": {"rev-vdW-DF2_zero_point_change_to_the_top_eV": -0.08, "rev-vdW-DF2_prefactor_over_the_top_at_300_°C_per_s": "1.9e+12", "log10_rate_constant_per_s": {"rev-vdW-DF2": [4.4, 5.8, 6.8], "r²SCAN+rVV10": [3.5, 5.0, 6.2], "optB88-vdW": [4.8, 6.2, 7.1], "RPBE": [3.0, 4.7, 5.8], "range": [1.8, 1.5, 1.3], "range_without_RPBE": [1.3, 1.2, 0.9]}}, "backward": {"rev-vdW-DF2_zero_point_change_to_the_top_eV": 0.01, "rev-vdW-DF2_prefactor_over_the_top_at_300_°C_per_s": "2.1e+12", "log10_rate_constant_per_s": {"rev-vdW-DF2": [-5.8, -2.7, -0.4], "r²SCAN+rVV10": [-7.8, -4.2, -1.8], "optB88-vdW": [-5.7, -2.6, -0.4], "RPBE": [-6.1, -2.9, -0.6], "range": [2.1, 1.6, 1.4], "range_without_RPBE": [2.1, 1.6, 1.4]}}}, "in_rev-vdW-DF2": {"apart": {"CH2OH*": "C to 1 Si", "CH2*": "C to 1 Ni and 1 Si", "OH*": "O to 1 Si"}, "along_the_path": {"before": {"eV_against_the_top_on_the_structures_mesh": -0.82, "parting_C1–O4_Å": 1.42, "bonded": "C to 1 Si"}, "top": {"eV_against_the_top_on_the_structures_mesh": 0.0, "parting_C1–O4_Å": 1.89, "bonded": "C to 1 Si; O to 1 Si"}, "after": {"eV_against_the_top_on_the_structures_mesh": -1.73, "parting_C1–O4_Å": 3.09, "bonded": "C to 1 Ni and 1 Si; O to 1 Si"}}, "at_the_top": {"bonds_to_the_slab_Å": {"C1–Si(s)": [1.89], "O4–Si(s)": [1.83]}, "own_bonds_Å": {"C1–H2": 1.1, "C1–H3": 1.09, "O4–H5": 0.98}, "bader_charge_e": -1.02, "bader_charges_e": {"C1": -0.53, "H2": 0.05, "H3": 0.07, "O4": -1.18, "H5": 0.55}, "work_function_eV": {"clean": 4.74, "with_it": 4.23}, "largest_move_of_a_slab_atom_Å": 0.21, "wavenumbers_cm-1": "460i 114 148 206 362 453 531 639 866 980 1026 1322 2988 3088 3511", "structure_Å": "C1 0.00 0.00 1.76; H2 0.70 0.52 2.43; H3 -0.85 -0.45 2.29; O4 1.05 -1.57 1.65; H5 1.88 -1.37 2.16; Si(s) -0.34 0.72 0.05; Si(s) 1.43 -2.36 0.05"}}, "run_times": ["a search for a fragment's poses with the learned potential PET-MAD (113 atoms): 315 s on 16 vCPUs (AMD EPYC).", "a search for a step's saddles with the learned potential PET-MAD (113 atoms): 1,946 s on 16 vCPUs (AMD EPYC).", "rev-vdW-DF2 search for a saddle and its ends in our DFT code, with the learned potential PET-MAD choosing the steps (113 atoms): 827 s on 16 vCPUs (AMD EPYC).", "rev-vdW-DF2 relaxation of a slab in our DFT code (108 atoms): 33 s on 16 vCPUs (AMD EPYC).", "rev-vdW-DF2 single point on a slab in our DFT code, with a search for lower electronic states, 3 runs (108 to 113 atoms): 26 to 305 s each on 16 vCPUs (AMD EPYC).", "r²SCAN+rVV10 single point on a slab in our DFT code, with a search for lower electronic states, 2 runs (108 to 113 atoms): 128 to 186 s each on 16 vCPUs (AMD EPYC).", "optB88-vdW single point on a slab in our DFT code, with a search for lower electronic states, 2 runs (108 to 113 atoms): 47 to 103 s each on 16 vCPUs (AMD EPYC).", "RPBE single point on a slab in our DFT code, with a search for lower electronic states, 2 runs (108 to 113 atoms): 44 to 45 s each on 16 vCPUs (AMD EPYC).", "searches for saddles and their ends with a learned potential, and not DFT (113 atoms): 23 s on one shared H100.", "rev-vdW-DF2 force constants of an adsorbate by finite differences in our DFT code (113 atoms): 558 s on 16 vCPUs (AMD EPYC)."]}